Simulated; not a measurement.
{"formula": "FeRh5Ga6", "space_group": "Immm", "property": "magnetic ground state among collinear orders", "method": {"name": "r²SCAN", "program": "dft", "known_error": "On metals of V to Ni other than oxides and halides in our tests, it told rightly whether a magnet has a net moment or is an antiferromagnet in 82 of 96, made strong magnets' net moments 14% too large on average, and gave moments to 13 of 22 that have no magnetic order. Its competing phases and elements may have used any of our builds. Put on one zero, their energies agreed within 0.13 meV per atom in nine of ten, but about one magnetic run in fifty ended in another state."}, "notes": ["The moments are spins alone, and a site's is that within a sphere whose radius is about 0.4 of its atom's shortest bond.", "A label such as Rh1 counts that element's sites, in the structure's order.", "r²SCAN puts the magnetic metals Cr, Fe and Co too low in energy beside many of their compounds, so one that has been made can seem unstable, most of all where that element is among its competing phases.", "Plain r²SCAN's moments in the antiferromagnetic metals that we tested were about right where the measured ones are large, but 1 to 2 μB too high where those are about 2 μB or less. Plain r²SCAN also gives moments, small or large, to many metals that have no magnetic order."], "caution": "Some of these results are doubtful; see the notes after them.", "values": {"magnetic_order": "antiferromagnetic", "kind_of_order_is_decided_in_this_method": true, "net_moment_μB_per_formula_unit": 0.0, "site_moments_μB": {"Fe": [1.73, -1.73], "Rh1": [0.11, -0.11], "Rh2": [0.07, -0.07]}, "list_of_orders": [{"order": "spins opposed in all of the Fe–Fe pairs at 4.21 Å, all at 5.98 Å and 1/3 at 7.31 Å", "energy_meV_per_magnetic_atom": -51}, {"order": "the ground state's order (spins opposed in all of the Fe–Fe pairs at 4.21 Å, none at 5.98 Å and 2/3 at 7.31 Å)", "energy_meV_per_magnetic_atom": -51}, {"order": "spins opposed in none of the Fe–Fe pairs at 4.21 Å, none at 5.98 Å and 2/3 at 7.31 Å", "energy_meV_per_magnetic_atom": -11.6}, {"order": "parallel spins", "energy_meV_per_magnetic_atom": 0}]}, "structure": {"cell": {"a": 4.231, "b": 5.936, "c": 12.719}, "sites": [["Fe", "2a", 0, 0, 0], ["Rh", "2d", 0.5, 0, 0.5], ["Rh", "4i", 0, 0, 0.3362], ["Rh", "4j", 0.5, 0, 0.1729], ["Ga", "4h", 0, 0.2619, 0.5], ["Ga", "8l", 0, 0.2443, 0.1629]], "relaxed_in": "r²SCAN", "starting_structure": "a calculated one from the Alexandria database"}, "ground_state": {"method": "r²SCAN", "program": "dft", "energy_above_hull_meV_per_atom": 43}, "notes_on_the_results": {"notes": ["By their coarse meshes of k-points, the list's energies can be several meV off.", "Spins are opposed in all of the Fe–Fe pairs at 4.23 Å and in none at 5.94 Å. The spins form alternating (101) layers, 4.0 Å apart.", "This is the lowest state found from ten collinear starts. The list's distances and energies, per Fe, are from rougher runs with fewer k-points, on the structure relaxed from parallel spins. With the two compared states relaxed and with the full k-points, this state lies 71 meV per Fe below parallel spins. The order that is lowest in the list ends 2.8 meV per Fe above this one. The list leaves out further states, from +8.5 up."]}}